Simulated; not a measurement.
{"formula": "SrMg3SiN4", "space_group": "I4_1/a", "property": "point defect", "of": {"defect": "Li on Sr's site"}, "method": {"name": "HSE06 supercell at one k-point, with the atoms held where r²SCAN left them after a search in PBEsol, and corrected for its size", "program": "VASP 6.6.1, with our DFT code for the band gap and the permittivities, and pydefect 0.10.1 for the correction", "known_error": "Only two deep acceptors' levels were checked, which were 0.06 and 0.13 eV deeper than measured; it binds localised holes less deeply than our study in r²SCAN, by up to 2 eV in the widest gaps."}, "notes": ["Charges from +1 to −1 were calculated, in a supercell of 72 atoms whose images lie 10.6 Å apart. There, at one mean-value k-point, away from Γ, VASP relaxed eight defect structures with PBEsol, and then, with r²SCAN, the best at each charge that the defect held. A relaxation stops, often at its first step in the second functional, once it is predicted to gain under 4 meV more in the first or 8 meV in the second, and that gain is counted. One that runs out of steps may have up to 50 meV left. The size correction (after Kumagai and Oba) uses a static permittivity of 16.7 to 17.1 by axis.", "Only the nearest neighbours are listed, so longer bonds may be left out.", "The remaining notes are on the crystal's structure and ground state.", "The gap in r²SCAN is typically 20 to 30% too narrow, by our tests."], "caution": "Some of these results are doubtful; see the notes after them.", "structure": {"origin_choice": 2, "cell": {"a": 11.519, "c": 13.543}, "sites": [["Sr", "16f", 0.2393, 0.0113, 0.3248], ["Mg", "16f", 0.0032, 0.3898, 0.8204], ["Mg", "16f", 0.0213, 0.4104, 0.5604], ["Mg", "16f", 0.0264, 0.4044, 0.0621], ["Si", "16f", 0.0358, 0.427, 0.3064], ["N", "16f", 0.0436, 0.096, 0.4171], ["N", "16f", 0.0531, 0.0767, 0.2001], ["N", "16f", 0.0804, 0.0749, 0.6856], ["N", "16f", 0.0934, 0.086, 0.9485]], "relaxed_in": "r²SCAN", "starting_structure": "a measured one from the Crystallography Open Database"}, "values": {"host_band_gap_eV": 3.76, "stable_charges": [0, -1], "further_charges_may_be_stable": true, "transition_levels": [{"charges": "0/-1", "above_valence_band_eV": null, "below_conduction_band_eV": null}]}, "ground_state": {"method": "r²SCAN", "program": "our DFT code", "energy_above_hull_meV_per_atom": 0, "magnetic_order": "none"}, "notes_on_the_results": {"notes": ["VASP then ran HSE06 on two of the defect's structures and on the perfect cell, with the atoms held. Those are the states that were stable in r²SCAN or might become so, and the hybrid hasn't tested any other charge. The valence-band top is the perfect cell's highest level, moved by r²SCAN's step from its k-point to the true top, and the gap of 3.8 eV is HSE06's by our DFT code.", "A carrier is widely spread in the hybrid. In so small a cell its exchange with itself and the size correction then make its level too deep, so that isn't settled. In our tests such acceptors came out 0.15 to 0.35 eV deeper than measured.", "As the Fermi level rises through the gap, the defect's charge goes from 0 to −1. (0/−1) isn't settled, and came out 0.41 eV above the valence-band top and 3.35 eV below the conduction-band bottom. No positive state was found to be stable in the gap (but no starting structure put a second hole into the first one's distortion).", "Counting from the valence-band top, the study from r²SCAN's energies, in the same gap, has (0/−1) at 0.61 eV. That study's energy at a charge of 0 isn't plain r²SCAN's, whose self-interaction tends to spread a carrier. The trapped hole's energy is taken from its orbital, as calculated in the same structure without that carrier.", "At a charge of −1, it has 7 N at 2.63 to 3.18 Å, 4 Mg at 3.03 to 3.17 Å, 1 Sr at 3.17 Å and 3 Si at 3.18 to 3.29 Å, where Sr had 7 N at 2.64 to 2.97 Å, 4 Mg at 3.17 to 3.27 Å and 3 Si at 3.20 to 3.26 Å. At a charge of 0, with one unpaired electron and 76% of the atoms' spin on three N, it has 4 N at 2.27 to 2.93 Å, 2 Mg at 2.74 to 3.01 Å and 1 Si at 2.74 Å, where Sr had 7 N at 2.64 to 2.97 Å, 1 Mg at 3.17 Å and 2 Si at 3.21 Å (of which 2 Si are now 3.45 to 3.73 Å away and 3 N are now 2.95 to 3.48 Å away), and lies 0.6 Å off the site.", "At a charge of 0 a carrier has a wide orbital, which in so small a cell gains up to 0.15 eV too much by exchange with itself, so it may be bound that much less. With self-interaction taken out, the study in r²SCAN traps a hole 0.61 eV from the valence-band top, at a charge of 0. Methods can differ by half an eV or more on such a carrier, even on one structure.", "HSE06 often makes so wide a gap too narrow, by a few tenths of an eV or, in the widest, by over 2 eV, so levels may lie further from one edge or both than is given, and one just inside the true gap may be missed."]}, "run_times": {"this_property": ["Our DFT code, r²SCAN single point (72 atoms, 16 k-points): 28 s on 4 vCPUs (Intel Xeon 6975P-C).", "Our DFT code, HSE06 single point with band energies (72 atoms, 2×2×2 k-mesh, bands at 2 k-points): 3.5 min on 32 vCPUs (AMD EPYC).", "Our DFT code, r²SCAN single point with band energies (72 atoms, 3×3×3 k-mesh, bands at 4 k-points): 13 s on 16 vCPUs (AMD EPYC).", "Our DFT code, r²SCAN DFPT Γ-point phonons, permittivity and Born charges with their ground state (72 atoms, 16 k-points, further k-points of its own for the field's response): 5.7 min on 16 vCPUs (AMD EPYC).", "pydefect, finite-size charge corrections, 16 runs: 2 to 4 s each on 4 vCPUs (AMD EPYC), summing to 40 s.", "Its runs, timed or not, include those on the perfect crystal, and the semilocal search for the defect's structures."]}}